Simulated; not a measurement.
{"formula": "CsBiSeS", "space_group": "R3m", "property": "electric field gradients and quadrupole couplings", "method": {"name": "r²SCAN+rVV10", "program": "dft", "known_error": "In our tests on 74 crystals, 83 quadrupole couplings of various elements lay typically 10% from the measured ones, and within 25% four times in five, though small ones can be far off."}, "notes": ["The gradients are for atoms at rest. Vzz is the tensor's principal value of largest size. A coupling is the size of eQVzz/h, for the isotope's tabulated quadrupole moment Q (Stone, IAEA, INDC(NDS)-0833, 2021, and for Bi arXiv:2503.19488). The gradients are calculated with harder PAW data than usual, which can change the gradients at elements other than Bi by about a tenth.", "Spin–orbit coupling is left out, which can move the gradients at and beside Bi. In our tests it moved some heavy elements' by next to nothing, and Bi's in Bi₂Se₃ by over half.", "The remaining notes are on the crystal's structure and ground state.", "Without spin–orbit coupling, the gap in r²SCAN+rVV10 of a compound of Pb, Bi or Po can be far wider than the real one, as it is in PbTe and Bi₂Te₃.", "With spin–orbit coupling a gap in r²SCAN+rVV10 is usually too narrow, so it needn't be nearer the real one than the gap without."], "structure": {"cell": {"a": 4.227, "c": 24.643}, "sites": [["Cs", "3a", 0, 0, 0], ["Bi", "3a", 0, 0, 0.4937], ["Se", "3a", 0, 0, 0.2276], ["S", "3a", 0, 0, 0.7654]], "relaxed_in": "r²SCAN+rVV10", "starting_structure": "a calculated one from the Open Quantum Materials Database"}, "values": {"sites": {"Cs": {"Vzz_1e21_V_per_m2": -14.5, "asymmetry": 0.0, "isotope": "133Cs", "quadrupole_coupling_size_MHz": 1.2, "highest_NQR_line_MHz": 0.258}, "Bi": {"Vzz_1e21_V_per_m2": 1.64, "asymmetry": 0.0, "Vzz_axis": "along c", "isotope": "209Bi", "quadrupole_coupling_size_MHz": 16.8, "highest_NQR_line_MHz": 2.8}, "Se": {"Vzz_1e21_V_per_m2": -2.16, "asymmetry": 0.0}, "S": {"Vzz_1e21_V_per_m2": -2.19, "asymmetry": 0.0, "isotope": "33S", "quadrupole_coupling_size_MHz": 3.68, "highest_NQR_line_MHz": 1.84}}}, "ground_state": {"method": "r²SCAN+rVV10", "program": "dft", "energy_above_hull_meV_per_atom": 3, "magnetic_order": "none"}, "notes_on_the_results": {"notes": ["By Löwdin's projections, Bi's p orbital along the axis of Vzz holds 0.72 electrons, and the two across it 0.73 each on average. These counts move charge from anions to cations, so they compare only between sites with like neighbours, and to about 0.03 electron. In our tests an imbalance of under 0.2 electron followed the gradient poorly."]}, "run_times": {"this_property": ["r²SCAN+rVV10 single point with electric field gradients (4 atoms, 392 k-points, 800 eV cutoff): 35 s on 4 vCPUs (Intel Xeon).", "r²SCAN+rVV10 single point (4 atoms, 392 k-points): 12 s on 4 vCPUs (Intel Xeon).", "Together these used 3.1 vCPU-minutes."]}}